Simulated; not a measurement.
{"formula": "Sr2PuHfN4", "space_group": "P2/m", "property": "Bader charges", "method": {"name": "r²SCAN, with Bader's analysis of the density", "program": "our DFT code", "known_error": "In our tests on over 100 crystals, our DFT code's and VASP's mean charges of an element differed by 0.01 e in the median, and by about 0.3 e at most, in perchlorates, where our DFT code's match a calculation with all the electrons."}, "notes": ["Sites are numbered by element in the order of the structure's list, and are given only where an element's atoms differ by 0.05 e or more.", "A Bader charge is not an oxidation state: in a salt it's usually smaller, and in an alloy it also counts how the atoms share the space.", "Our own script averages the atoms' charges, and gives any maximum of the density on a bond between two like atoms of a non-metal or metalloid to those atoms.", "Electrons between the atoms, as in an electride, count as an atom's unless the density has a maximum there.", "The values leave out spin–orbit coupling.", "The remaining notes are on the crystal's structure and ground state.", "A partly filled 5f shell has several states in r²SCAN, and a calculation can end in one that is up to 0.1 eV per atom above the lowest, with another gap and another ranking of the magnetic orders. In our tests, r²SCAN's volumes for metals with moments on plutonium ran from 6% too small to 10% too large.", "The ground state's moments on plutonium are the spins alone, without the orbital moments that spin–orbit coupling brings. The real moments on plutonium, and their order, may be quite different, and in many such metals they vanish.", "DFT can miss strong correlation in the 5f bands of plutonium, so the real states at the Fermi level may be quite different.", "r²SCAN can give a metal moments that are too large, or that the real one lacks, and can choose the wrong order."], "caution": "The crystal's structure or ground state is in some doubt; see the notes after the results.", "values": {"mean_charges_e": {"Sr": 1.41, "Pu": 1.98, "Hf": 2.35, "N": -1.79}, "charges_of_unlike_sites_e": {"N1": -1.75, "N2": -1.83}, "mean_basin_volumes_Å3": {"Sr": 16.6, "Pu": 16.7, "Hf": 11.5, "N": 15.3}}, "structure": {"cell": {"a": 5.993, "b": 3.463, "c": 6.239, "beta": 108.48}, "sites": [["Sr", "1a", 0, 0, 0], ["Sr", "1e", 0.5, 0.5, 0], ["Pu", "1f", 0, 0.5, 0.5], ["Hf", "1g", 0.5, 0, 0.5], ["N", "2m", 0.2459, 0, 0.6997], ["N", "2n", 0.2753, 0.5, 0.3]], "relaxed_in": "r²SCAN", "starting_structure": "a calculated one from the Alexandria database"}, "ground_state": {"method": "r²SCAN", "program": "our DFT code", "energy_above_hull_meV_per_atom": 35, "magnetic_order": "ferromagnetic", "kind_of_order_is_decided_in_this_method": false}, "notes_on_the_results": {"notes": ["The remaining notes are on the crystal's structure and ground state.", "The magnetic order is undecided, since the lowest states are too close to rank with confidence.", "The gap depends on the order: in r²SCAN and on the same k-points, another state, with opposed spins and no net moment, has a gap of 0.21 eV.", "The ground state's bands, in r²SCAN, touch or overlap only slightly, and that functional can close a real gap."]}, "run_times": {"this_property": ["Our DFT code, r²SCAN single point with Bader charges (8 atoms, 960 k-points, spin-polarised): 37 s on 16 vCPUs (AMD EPYC)."]}}